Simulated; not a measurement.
{"formula": "Cs2KTbCl6", "space_group": "Fm-3m", "property": "band gap", "method": {"name": "HSE06, without phonons or spin–orbit coupling", "program": "our DFT code"}, "notes": ["Real 4f levels can lie within the gap, and absorb light below it.", "The remaining notes are on the crystal's structure and ground state.", "A real form can lie above another if it is made at high pressure or temperature. DFT can also misrank two forms, as r²SCAN puts rutile above anatase, and hcp Co above bcc.", "Tb is calculated as trivalent, with its 4f electrons held in the core, so their moment and levels are left out. Its PAW file is pslibrary's, regenerated with an added f projector that was set by agreement with VASP."], "values": {"band_gap_eV": 6.6, "gap_type": "direct", "valence_top_at": "Γ", "conduction_bottom_at": "Γ", "least_direct_gap_eV": 6.6}, "structure": {"cell": {"a": 11.095}, "sites": [["Cs", "8c", 0.25, 0.25, 0.25], ["K", "4a", 0, 0, 0], ["Tb", "4b", 0.5, 0.5, 0.5], ["Cl", "24e", 0.2635, 0, 0]], "relaxed_in": "r²SCAN+rVV10", "starting_structure": "a calculated one from the Materials Project"}, "ground_state": {"method": "r²SCAN+rVV10", "program": "our DFT code", "energy_above_hull_meV_per_atom": 13, "band_gap_eV": 5.8, "magnetic_order_without_4f_moments": "none"}, "notes_on_the_results": {"notes": ["The remaining notes are on the crystal's structure and ground state.", "Another structure of this formula, one from Alexandria in space group P2_1/c, lies 10 meV per atom below the crystal."], "on_the_method": {"known_error": "In our tests on 19 halides to which it gave over 6 eV, HSE06 was 2 eV narrower than the measured gap on average."}}, "run_times": {"this_property": ["Our DFT code, HSE06 single point with band energies (10 atoms, 16 k-points, bands at 2 k-points): 31 s on 16 vCPUs (AMD EPYC)."]}}